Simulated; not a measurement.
{"film": "amorphous In–Zn oxide (In:Zn = 1:1)", "defect": "one added H", "method": "Plane-wave PAW DFT in VASP 6.6.1, with the potentials In_d, Ga_d_GW, Zn, O and H, at 450 eV, in a periodic amorphous cell of about 72 metal atoms, made self-consistent at the one k-point (¼, ¼, ¼). Each run begins with a rough one in PBEsol, which in a charged cell gives a BRMIX warning, as it starts from neutral atoms. Every run is a single point at a structure that r²SCAN relaxed in our DFT code, in a cell that a learned potential had quenched. A defect's structure is a minimum from a search about one site. It needn't be the lowest there, nor its charge the stable one. The cell has one defect for about 100 O, and a uniform background cancels any charge. Its O are matched to the perfect film's by the least movement, which also names any vacant site, and a distance from the defect is from the nearest of that site and its H. r²SCAN and LAK are meta-GGAs, and HSE06 is a screened hybrid. A shift is a core electron's binding energy, as XPS sees it, less its element's mean in the perfect cell. An initial-state shift has no hole, and is that of the depth of r²SCAN's 1s level, for the metals too. A shift with the hole comes from the cost in total energy of taking an electron from one atom's O 1s, In 3d, Ga 2p or Zn 2p shell and out of the cell, while the valence electrons relax, without spin, and the atoms and the other core electrons are held. That cost less the 1s level's depth is set against its mean over eight O, or two atoms of that metal, drawn at random from the perfect cell, and the difference is added to the initial-state shift. A defect's cell is aligned with the perfect one on the levels of the half of the atoms that lie furthest from the defect. The atoms described are any hydroxyl's O, the nearest metal to any H on metal and, where electrons are trapped, the nearby metal or pair of metals whose spheres gain most s electrons in r²SCAN. Beside an H, those must also match the metals that hold the electrons in our DFT code. If that leaves no O or no metal, the most changed one is added, which is that within 4 Å whose 1s level the defect moves most, up or down. In, Ga and Zn count as bonded to O within 2.65, 2.35 and 2.5 Å, and to H within 2.45, 2.2 and 2.25, and H to O within 1.3.", "film's_making": "The film is modelled by 7 cubic, periodic and stoichiometric cells of 162 atoms, with no surface and no hydrogen of their own. A learned potential cooled each from a melt, at 10 K/ps from 1,900 to 700 K, at no pressure. 5 more of this film's cells were dropped for beginning to crystallise. r²SCAN relaxed the cells to zero pressure, though a cube keeps a shear stress of about 1 GPa, and aged them: it put a vacancy (neutral, and +2) or a proton at each O, or a hydride beside each metal atom, relaxed, undid that and relaxed again, and kept any form that was over 0.04 eV lower with no O–O or metal–metal bond. A wider search can still find lower ones. A sputtered or ALD film isn't made so, and its structure may differ.", "known_errors": "An initial-state shift can have the wrong sign beside a defect: in our first 450 or so defects, r²SCAN's hole added 0.4 to 1.0 eV at a hydroxyl, and took 0.3 to 1.0 eV from a metal with trapped electrons, 0.2 ± 0.1 from a hydride's metal and 0.1 ± 0.2 from an O beside a vacancy. Beside a charged defect that was alone, with no free carriers, the shifts would be roughly 0.2 eV higher for each positive charge and lower for each negative one, which can be 100% of them, and that isn't added. The few drawn atoms leave the zero of the shifts with a hole unsure by about 0.04 eV, or 8% of a shift of 0.5 eV. In five defects' cells, a cutoff of 600 eV or four k-points moved r²SCAN's shifts by at most 0.01 eV, or 2% of their mean size. Between gases, such shifts were within about 5% of those of PySCF with all electrons, though each metal had only two or three gases. No larger cell was tried, and no second code has repeated a film.", "lab_check": "Against hydroxyls' measured O 1s shifts in eight crystalline hydroxides and oxyhydroxides, r²SCAN's were 14% (0.16 eV) off on average, mostly too small, which passes our bar of 25%. LAK's and HSE06's were 12% off. In amorphous InGaZnO₄, ZnGa₂O₄ and ZnAl₂O₄, seven separations of O 1s from a metal's line, less the same in that metal's own oxide, were 92% (0.23 eV) off in r²SCAN, which misses that bar, though the sources themselves scatter by 0.1 to 0.3 eV. The shifts of metal–metal bonds in GaSe and InSe had the right sign and were 33% too small, but are too few for a test. No shift at a vacancy or a hydride was checked.", "series": "XPS shifts: added H atoms in amorphous In–Zn oxide (In:Zn = 1:1)", "cell": {"name": "cell 5, site 97", "atoms_with_no_defect": "In36 Zn36 O90", "side_Å": 12.79, "film's_density_g/cm³": 6.32}, "charge": "+1", "hydrogen_is": "a hydroxyl", "atoms_within_4_Å_of_the_defect_or_described_below,_by_their_numbers_in_this_cell,_xyz_in_Å": "H 162: 0.00 0.00 0.00; O 97: 0.78 0.60 -0.08; O 122: -1.31 -1.05 -0.26; Zn 47: -0.10 1.06 -1.96; O 135: -1.37 1.20 1.68; In 23: -1.26 -1.07 1.97; In 18: 2.32 -1.00 0.82; In 11: 0.32 2.44 1.11; O 161: 0.84 -2.14 1.70; In 19: -2.80 0.70 -0.29; In 21: -0.10 -2.30 -1.79; O 81: 2.05 -1.87 -1.11; O 88: 0.37 -0.55 -3.05; O 128: -0.94 3.02 -0.50; O 141: -2.07 0.94 -2.34; O 106: -3.36 -0.61 1.43; O 123: 3.56 0.61 0.95; Zn 44: 2.33 2.50 -1.67; O 149: 3.23 0.85 -2.03; In 1: -3.17 -2.29 -0.01; O 131: 2.13 3.29 0.07; O 134: 0.73 2.62 -2.84; O 84: 1.71 2.19 2.78; O 78: -1.98 -3.06 1.61", "atoms": [{"line": "O 1s of atom 97", "is": "a hydroxyl's O", "neighbours_(and_how_many_O_each_metal_has)": "Zn at 2.13 Å (4 O), In at 2.24 Å (6 O), In at 2.40 Å (5 O); H at 0.990 Å", "from_the_defect_Å": 0.99, "in_the_perfect_film": "Zn at 1.96 Å (4 O), In at 2.09 Å (4 O), In at 2.14 Å (6 O), Zn at 2.22 Å (5 O)", "moved_from_there_Å": 0.38, "initial-state_shift_in_r²SCAN_eV": 0.65, "of_which_the_change_from_the_perfect_film_eV": 0.79, "shift_with_the_hole_eV": {"r²SCAN": 1.25, "LAK": 1.42, "HSE06": 1.27}}, {"line": "Zn 2p of atom 47", "is": "the most changed metal within 4 Å", "neighbours": "O at 1.97, 1.99, 2.01 and 2.13 Å; nearest metal Zn at 2.85 Å", "from_the_defect_Å": 2.23, "in_the_perfect_film": "O at 1.96, 1.98, 2.00 and 2.08 Å; nearest metal Zn at 2.71 Å", "moved_from_there_Å": 0.15, "initial-state_shift_in_r²SCAN_eV": 0.28, "of_which_the_change_from_the_perfect_film_eV": 0.25, "shift_with_the_hole_eV": {"r²SCAN": 0.31, "LAK": 0.38, "HSE06": 0.31}}], "other_atoms_within_4_Å": {"columns": "the atom (and its neighbours), its distance from the defect in Å, its initial-state shift in r²SCAN, and the change in that from the perfect film, in eV", "rows": ["O 122 (In4) 1.70 -0.04 0.13", "O 135 (In4) 2.47 0.27 -0.05", "In 23 (6 O) 2.57 0.00 0.02", "In 18 (5 O, was 4 O) 2.66 0.53 0.12", "In 11 (6 O) 2.70 0.06 0.13", "O 161 (In4) 2.86 0.34 -0.17", "In 19 (6 O) 2.90 0.52 0.02", "In 21 (6 O) 2.92 -0.07 0.04", "O 81 (In3Zn) 2.98 0.20 -0.14", "O 88 (In3Zn) 3.12 0.12 0.04", "O 128 (In2Zn) 3.21 -0.17 0.19", "O 141 (In3Zn) 3.26 0.16 0.02", "O 106 (In3Zn) 3.71 -0.09 -0.01", "O 123 (In3Zn) 3.74 0.19 -0.04", "Zn 44 (4 O, was 5 O) 3.81 0.32 0.17", "O 149 (In3Zn) 3.91 0.02 0.04", "In 1 (6 O) 3.91 0.18 0.08", "O 131 (In3Zn) 3.92 0.36 0.17", "O 134 (In2Zn2) 3.93 0.39 0.17", "O 84 (In4) 3.93 0.00 -0.09", "O 78 (In4) 3.99 -0.46 -0.03"]}, "initial-state_shifts_in_r²SCAN_of_the_cell's_89_O_other_than_a_hydroxyl's": {"mean_change_from_the_perfect_film_of_the_14_within_4_Å_eV": 0.02, "greatest_eV": {"here": 0.53, "at_the_same_sites_in_the_perfect_film": 0.54}, "number_over_+0.8_eV": {"here": 0, "at_the_same_sites_in_the_perfect_film": 0}}, "rough_addition_to_the_shifts_beside_the_defect_if_it_were_alone,_with_no_background_or_free_carriers,_as_a_point_charge_in_the_film's_calculated_static_permittivity_eV": 0.18, "mean_seconds_for_one_hole_on_16_vCPUs,_with_the_last_two_starting_from_r²SCAN's_orbitals": {"the start in PBEsol": 202, "r²SCAN": 442, "LAK": 402, "HSE06": 1984}, "run_times": ["r²SCAN ground state, with core levels and field gradients, in VASP, 2 runs (162 to 163 atoms): 650 to 1,143 s each on 16 vCPUs (AMD EPYC).", "single points with a core hole in r²SCAN, then LAK, then HSE06, in VASP, 2 runs (163 atoms): 2,832 to 3,230 s each on 16 vCPUs (AMD EPYC, Intel Xeon).", "LAK ground state, with core levels and field gradients, in VASP (163 atoms): 1,076 s on 16 vCPUs (AMD EPYC).", "HSE06 ground state, with core levels and field gradients, in VASP (163 atoms): 3,192 s on 16 vCPUs (AMD EPYC)."]}